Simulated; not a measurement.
{"formula": "Y2CoIrGa", "space_group": "Imm2", "property": "orbital make-up of the electronic states", "method": {"name": "r²SCAN, with Löwdin's projections of the states", "program": "our DFT code", "known_error": "In our tests on 61 crystals, our DFT code and VASP agreed within 0.05 eV on a centre and 1 point on a share nine times in ten, but another choice of orbitals often changes a share by 10 to 60% of itself, and typically moves a centre by 0.1 eV, or by 0.3 for an early metal's d and 0.7 for a metal's p."}, "notes": ["Our DFT code projects the states on free atoms' orbitals, made orthogonal by Löwdin's method, and our own script averages over energy, so counts and shares are approximate.", "A shell's centre is the mean energy of the middle 80% of its filled states, over all its element's atoms, and its marks are the means around their 10% and 90% points. Its count includes its share of the bonds, so a formally empty shell has one too.", "Energies are from the Fermi level, and states are counted down to −12 eV, or −17 for Y 4d, Ga 4s and Ga 4p. A shell may have gaps between its marks, so its centre is a mean and needn't be a level. Weight in a distant band can pull a mark far out, and the centre too.", "Densities of states are of both spins, and are converged to about 5%, except beside narrow peaks and in dips. Those at the Fermi level are averaged over about 0.1 eV, so beside a steep edge they take in its tail.", "The rest of the states lies in shells that aren't named, such as most elements' outer s, or in no orbital, as between the atoms. Most metals' empty p shells aren't projected on, so their neighbours' counts and shares take in part of that weight.", "The d shell of Y is wide enough to take in part of the neighbours' states, so its weight in the filled states and at the Fermi level can be too high.", "These states are calculated without spin–orbit coupling, which would split Ir 5d.", "The remaining notes are on the crystal's structure and ground state.", "r²SCAN puts the magnetic metals Cr, Fe and Co too low in energy beside many of their compounds, so one that has been made can seem unstable, most of all where that element is among its competing phases.", "r²SCAN can give a metal moments that are too large, or that the real one lacks, and can choose the wrong order."], "values": {"filled_shells": {"Y 4d": {"electrons_per_atom": 2.1, "centre_eV": -2.4, "lower_mark_eV": -5.2, "upper_mark_eV": -0.4}, "Co 3d": {"electrons_per_atom": 7.8, "centre_eV": -1.86, "lower_mark_eV": -3.4, "upper_mark_eV": -0.7}, "Ir 5d": {"electrons_per_atom": 8.1, "centre_eV": -2.83, "lower_mark_eV": -3.9, "upper_mark_eV": -1.3}, "Ga 4s": {"electrons_per_atom": 1.2, "centre_eV": -6.87, "lower_mark_eV": -8.0, "upper_mark_eV": -2.6}, "Ga 4p": {"electrons_per_atom": 2.4, "centre_eV": -2.72, "lower_mark_eV": -4.9, "upper_mark_eV": -0.5}}, "states_at_the_fermi_level_per_eV_per_atom": 0.54, "mean_states_per_eV_per_atom_in_ranges_from_the_fermi_level": {"−1.5 to 0 eV": 0.89, "−0.3 to 0 eV": 0.53, "0 to 0.3 eV": 0.6, "0 to 1.5 eV": 0.76}, "shares_at_the_fermi_level_percent": {"Y 4d": 36, "Ga 4p": 20, "Co 3d": 19, "Ir 5d": 12, "Ga 4s": 1, "the rest": 12}, "states_at_the_fermi_level_per_eV_per_atom_of_its_element": {"Y 4d": 0.48, "Co 3d": 0.52, "Ir 5d": 0.32, "Ga 4s": 0.026, "Ga 4p": 0.55}}, "structure": {"cell": {"a": 4.199, "b": 8.406, "c": 5.49}, "sites": [["Y", "4d", 0, 0.2944, 0], ["Co", "2a", 0, 0, 0.2634], ["Ir", "2a", 0, 0, 0.7071], ["Ga", "2b", 0, 0.5, 0.5075]], "relaxed_in": "r²SCAN", "starting_structure": "a calculated one from the Open Quantum Materials Database"}, "ground_state": {"method": "r²SCAN", "program": "our DFT code", "energy_above_hull_meV_per_atom": 51, "magnetic_order": "ferromagnetic"}, "notes_on_the_results": {"notes": ["Within 1.5 eV of the Fermi level the density of states, per eV and atom and averaged over about 0.1 eV, is highest (1.23) at −1.20 eV. Within 1.5 eV of the Fermi level it is lowest (0.51) at −0.15 eV."]}, "run_times": {"this_property": ["Our DFT code, r²SCAN single point with density of states (5 atoms, 11×11×11 k-mesh, 20×20×20 k-mesh for the density of states, spin-polarised): 2.3 min on 16 vCPUs (AMD EPYC)."]}}